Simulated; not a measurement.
{"formula": "Sr2Pd4Zn3Ge", "space_group": "P-4m2", "property": "Bader charges", "method": {"name": "r²SCAN, with Bader's analysis of the density", "program": "our DFT code", "known_error": "In our tests on over 100 crystals, our DFT code's and VASP's mean charges of an element differed by 0.01 e in the median, and by about 0.3 e at most, in perchlorates, where our DFT code's match a calculation with all the electrons."}, "notes": ["Sites are numbered by element in the order of the structure's list, and are given only where an element's atoms differ by 0.05 e or more.", "A Bader charge is not an oxidation state: in a salt it's usually smaller, and in an alloy it also counts how the atoms share the space.", "Our own script averages the atoms' charges, and gives any maximum of the density on a bond between two like atoms of a non-metal or metalloid to those atoms.", "Electrons between the atoms, as in an electride, count as an atom's unless the density has a maximum there."], "values": {"mean_charges_e": {"Sr": 1.42, "Pd": -0.81, "Zn": 0.15, "Ge": -0.06}, "charges_of_unlike_sites_e": {"Pd1": -0.68, "Pd2": -0.69, "Pd3": -0.94, "Zn1": 0.25, "Zn2": 0.11}, "mean_basin_volumes_Å3": {"Sr": 18.5, "Pd": 23.2, "Zn": 16.0, "Ge": 19.3}}, "structure": {"cell": {"a": 4.422, "c": 10.072}, "sites": [["Sr", "2g", 0, 0.5, 0.246], ["Pd", "1a", 0, 0, 0], ["Pd", "1b", 0.5, 0.5, 0], ["Pd", "2g", 0, 0.5, 0.6195], ["Zn", "1c", 0.5, 0.5, 0.5], ["Zn", "2g", 0, 0.5, 0.8722], ["Ge", "1d", 0, 0, 0.5]], "relaxed_in": "r²SCAN", "starting_structure": "a calculated one from the Alexandria database"}, "ground_state": {"method": "r²SCAN", "program": "our DFT code", "energy_above_hull_meV_per_atom": 72, "magnetic_order": "none"}, "run_times": {"this_property": ["Our DFT code, r²SCAN single point with Bader charges (10 atoms, 432 k-points): 52 s on 4 vCPUs (Intel Xeon)."]}}